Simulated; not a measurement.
{"formula": "Sc4S3", "space_group": "Cmmm", "property": "Bader charges", "method": {"name": "r²SCAN, with Bader's analysis of the density", "program": "our DFT code", "known_error": "In our tests on over 100 crystals, our DFT code's and VASP's mean charges of an element differed by 0.01 e in the median, and by about 0.3 e at most, in perchlorates, where our DFT code's match a calculation with all the electrons."}, "notes": ["Sites are numbered by element in the order of the structure's list, and are given only where an element's atoms differ by 0.05 e or more.", "A Bader charge is not an oxidation state: in a salt it's usually smaller, and in an alloy it also counts how the atoms share the space.", "Our own script averages the atoms' charges, and gives any maximum of the density on a bond between two like atoms of a non-metal or metalloid to those atoms.", "Electrons between the atoms, as in an electride, count as an atom's unless the density has a maximum there."], "structure": {"cell": {"a": 7.232, "b": 10.189, "c": 3.638}, "sites": [["Sc", "4g", 0.2498, 0, 0], ["Sc", "4j", 0, 0.2501, 0.5], ["S", "2c", 0.5, 0, 0.5], ["S", "4e", 0.25, 0.25, 0]], "relaxed_in": "r²SCAN", "starting_structure": "a calculated one from the Alexandria database"}, "values": {"mean_charges_e": {"Sc": 1.32, "S": -1.76}, "charges_of_unlike_sites_e": {"Sc1": 1.21, "Sc2": 1.43, "S1": -1.7, "S2": -1.79}, "mean_basin_volumes_Å3": {"Sc": 14.7, "S": 25.1}}, "ground_state": {"method": "r²SCAN", "program": "our DFT code", "energy_above_hull_meV_per_atom": 10, "magnetic_order": "none"}, "run_times": {"this_property": ["Our DFT code, r²SCAN single point with Bader charges (7 atoms, 672 k-points): 13 s on 4 vCPUs (AMD EPYC)."]}}